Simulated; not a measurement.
{"formula": "AgAu2F8", "space_group": "P2_1/c", "property": "band gap and magnetic moments under pressure", "method": {"name": "r²SCAN, from cells of slightly less and more volume with the shape and atoms relaxed, at 0 K", "program": "dft", "known_error": "In our tests of r²SCAN on nine mostly stiff crystals without moments, the gap's dE/d ln V was on average 1.0 eV from the measured one and its dE/dP 7 meV per GPa, though a soft crystal's error per GPa can be many times that, and those tests say nothing of a magnet's slopes."}, "notes": ["The slopes leave out spin–orbit coupling, which can change them.", "The remaining notes are on the crystal's structure and ground state.", "r²SCAN can choose the wrong magnetic order, or give one to a crystal that really has none."], "caution": "Some of these results are doubtful; see the notes after them.", "values": {"gap_slope_with_pressure_meV_per_GPa": -20.6, "gap_slope_with_log_volume_eV": 0.46, "least_direct_gap_slope_with_log_volume_eV": 0.38, "log_moment_slope_with_log_volume": 0.12, "hydrostatic_bulk_modulus_GPa": 22.4}, "structure": {"cell": {"a": 5.247, "b": 10.976, "c": 7.233, "beta": 130.39}, "sites": [["Ag", "2a", 0, 0, 0], ["Au", "4e", 0.2474, 0.179, 0.5286], ["F", "4e", 0.0536, 0.7235, 0.7558], ["F", "4e", 0.0964, 0.0277, 0.3425], ["F", "4e", 0.4029, 0.172, 0.212], ["F", "4e", 0.4624, 0.585, 0.6698]], "relaxed_in": "r²SCAN", "starting_structure": "a measured one from the Crystallography Open Database"}, "ground_state": {"method": "r²SCAN", "program": "dft", "energy_above_hull_meV_per_atom": 0, "band_gap_eV": 0.64, "band_gap_with_spin_orbit_eV": 0.59, "magnetic_order": "ferromagnetic", "kind_of_order_is_decided_in_this_method": false}, "notes_on_the_results": {"notes": ["With 2% less and more volume (steps of 0.02 in ln V), and the shape and atoms relaxed, in the same magnetic order, the pressure changes by +0.49 and −0.41 GPa, which is a bulk modulus of 22.4 GPa. Each 1% of volume changes a by 0.50%, b by 0.32% and c by 0.47%, and the angles too.", "The r²SCAN gap changes by −8 meV when squeezed and by +10 meV when stretched, so dE/d ln V is 0.46 eV and dE/dP is −20.6 meV per GPa.", "The least direct gap changes by −6 meV when squeezed and by +9 meV when stretched, so its dE/d ln V is 0.38 eV and its dE/dP is −16.9 meV per GPa.", "The integral of the spin density's size, which is 0.10 μB per atom, changes by −0.25% when squeezed and by +0.25% when stretched, so d ln m/d ln V is 0.12. The net moment doesn't change.", "A slope of under 1 eV in the volume is within the method's error, so even its sign is unsure.", "The remaining notes are on the crystal's structure and ground state.", "The magnetic order is undecided, since the lowest states are too close to rank with confidence.", "The gap depends on the order: in r²SCAN and on the same k-points, another state, with opposed spins and no net moment, has a gap that is 0.09 eV wider.", "Without a U, the gap in r²SCAN of a compound with moments on an open d shell can be several times too narrow."]}, "run_times": {"this_property": ["r²SCAN relaxation in a fixed cell, 9 runs (22 atoms, 120 k-points, spin-polarised): from 30 s (2 steps) to 65 s (6 steps) on 16 vCPUs (AMD EPYC), summing to 7.9 min.", "r²SCAN single point with band energies, 3 runs (22 atoms, 120 k-points, spin-polarised): from 19 s (bands at 30 k-points) to 27 s (bands at 29 k-points) on 16 vCPUs (AMD EPYC), summing to 72 s.", "Together these used 2.4 vCPU-hours."]}}